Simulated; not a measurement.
{"formula": "Na2Ba", "space_group": "P6_3/mmc", "property": "electric field gradients and quadrupole couplings", "method": {"name": "r²SCAN", "program": "dft", "known_error": "In our tests on 74 crystals, 83 quadrupole couplings of various elements lay typically 10% from the measured ones, and within 25% four times in five, though small ones can be far off."}, "notes": ["The gradients are for atoms at rest. Vzz is the tensor's principal value of largest size. A coupling is the size of eQVzz/h, for the isotope's tabulated quadrupole moment Q (Stone, IAEA, INDC(NDS)-0833, 2021). A site's number counts its element's sites in the structure's order."], "caution": "Some of these results are doubtful; see the notes after them.", "values": {"sites": {"Na1": {"Vzz_1e21_V_per_m2": 0.13, "asymmetry": 0.0, "Vzz_axis": "along c", "isotope": "23Na", "quadrupole_coupling_size_MHz": 0.318, "highest_NQR_line_MHz": 0.159}, "Na2": {"Vzz_1e21_V_per_m2": -0.1, "asymmetry": 0.59, "Vzz_axis": "at right angles to c", "isotope": "23Na", "quadrupole_coupling_size_MHz": 0.264, "highest_NQR_line_MHz": 0.139}, "Ba": {"Vzz_1e21_V_per_m2": 0.46, "asymmetry": 0.0, "isotope": "137Ba", "quadrupole_coupling_size_MHz": 2.63, "highest_NQR_line_MHz": 1.31}}}, "structure": {"cell": {"a": 7.4, "c": 11.923}, "sites": [["Na", "2a", 0, 0, 0], ["Na", "6h", 0.1686, 0.3372, 0.25], ["Ba", "4f", "1/3", "2/3", 0.561]], "relaxed_in": "r²SCAN", "starting_structure": "a measured one from the Crystallography Open Database"}, "ground_state": {"method": "r²SCAN", "program": "dft", "energy_above_hull_meV_per_atom": 0, "magnetic_order": "none"}, "notes_on_the_results": {"notes": ["At Ba, a coarser mesh of k-points may change the gradient by up to a quarter, or by 0.04 × 10²¹ V/m² where it is small."]}, "run_times": {"this_property": ["r²SCAN single point with electric field gradients (12 atoms, 486 k-points): 10 s on 16 vCPUs (AMD EPYC).", "r²SCAN single point with electric field gradients (12 atoms, 245 k-points): 13 s on 4 vCPUs (AMD EPYC).", "Together these used 3.5 vCPU-minutes."]}}